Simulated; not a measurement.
{"formula": "P2TeS6", "space_group": "R3", "property": "point defect", "of": {"defect": "interstitial H"}, "method": {"name": "DD-RSH-CAM supercell at one k-point, with the atoms held where r²SCAN+rVV10 left them after a search in PBEsol, and corrected for its size", "program": "VASP 6.6.1, with our DFT code for the band gap and the permittivities, and pydefect 0.10.1 for the correction"}, "notes": ["Charges from +3 to −1 were calculated, in a supercell of 54 atoms whose images lie 11.4 Å apart. There, at one mean-value k-point, away from Γ, VASP relaxed 22 defect structures with PBEsol, and then, with r²SCAN+rVV10, the best at each charge that the defect held. A relaxation stops, often at its first step in the second functional, once it is predicted to gain under 4 meV more in the first or 8 meV in the second, and that gain is counted. One that runs out of steps may have up to 50 meV left. The size correction (after Kumagai and Oba) uses a static permittivity of 6 to 32 by axis.", "VASP then ran DD-RSH-CAM on four of the defect's structures and on the perfect cell, with the atoms held. Those are the states that were stable in r²SCAN or might become so, and the hybrid hasn't tested any other charge. The valence-band top is the perfect cell's highest level, moved by r²SCAN's step from its k-point to the true top, and the gap of 2.2 eV is DD-RSH-CAM's by our DFT code. These values leave out spin–orbit coupling, which narrows the ground state's gap by 0.17 eV. DD-RSH-CAM's share of exact exchange falls from 100% at short range to 13% at long range, which is the inverse of the crystal's electronic permittivity, and is half way between at 0.4 Å.", "Only its likeliest places were calculated, so a lower one may have been missed. Only the nearest neighbours are listed, so longer bonds may be left out.", "The remaining notes are on the crystal's structure and ground state.", "The gap in r²SCAN+rVV10 is typically 20 to 30% too narrow, by our tests.", "With spin–orbit coupling a gap in r²SCAN+rVV10 is usually too narrow, so it needn't be nearer the real one than the gap without."], "values": {"host_band_gap_eV": 2.2, "stable_charges": [1, -1], "transition_levels": [{"charges": "+1/-1", "above_valence_band_eV": 1.26, "below_conduction_band_eV": 0.94}]}, "structure": {"cell": {"a": 6.141, "c": 19.541}, "sites": [["P", "3a", 0, 0, 0], ["P", "3a", 0, 0, 0.1136], ["Te", "3a", 0, 0, 0.3896], ["S", "9b", 0, 0.6828, 0.1427], ["S", "9b", -0.0084, 0.3126, 0.9712]], "relaxed_in": "r²SCAN+rVV10", "starting_structure": "a guess, made by putting other elements into another crystal's structure, and relaxing or resizing it with learned potentials"}, "ground_state": {"method": "r²SCAN+rVV10", "program": "our DFT code", "energy_above_hull_meV_per_atom": 0, "magnetic_order": "none"}, "notes_on_the_results": {"notes": ["As the Fermi level rises through the gap, the defect's charge goes from +1 to −1. (+1/−1) lies 1.26 eV above the valence-band top and 0.94 eV below the conduction-band bottom. It takes more than one electron at once (negative U), and there the charge 0 lies 0.14 eV higher.", "Counting from the valence-band top, the study from r²SCAN+rVV10's energies, in HSE06's gap of 2.0 eV, has (+1/−1) at 1.13 eV. That puts (+1/−1) 0.86 eV below HSE06's conduction-band bottom.", "At a charge of +1, it has 1 S at 1.36 Å. At a charge of −1, it has 1 S at 1.38 Å, and one S atom has moved 0.8 Å off its site."], "on_the_method": {"known_error": "This sort of defect wasn't checked systematically, but donors' levels deeper than 0.1 eV were 0.4 eV from measured ones on average, and anion vacancies' 0.2 eV."}}, "run_times": {"this_property": ["Our DFT code, r²SCAN DFPT permittivity and Born charges with their ground state (9 atoms, 81 k-points, further k-points of its own for the field's response): 10 s on 16 vCPUs (AMD EPYC).", "Our DFT code, RPA@r²SCAN dielectric matrix at one q-point with its ground state (9 atoms, 4 k-points, 887 empty bands, 150 eV screening cutoff): 15 s on 16 vCPUs (Intel Xeon).", "Our DFT code, DD-RSH-CAM single point (9 atoms, 4×4×4 k-mesh): 38 s on 16 vCPUs (Intel Xeon).", "Our DFT code, DD-RSH-CAM's screened stand-in single point with band energies (9 atoms, 4×4×4 k-mesh, bands at 3 k-points): 52 s on 16 vCPUs (AMD EPYC).", "Our DFT code, r²SCAN single point, 2 runs (9 atoms): 8 s (4×4×4 k-mesh) and 14 s (200 k-points) on 4 vCPUs (AMD EPYC).", "Our DFT code, r²SCAN single point with band energies, 3 runs (9 atoms, 4×4×4 k-mesh): from 30 s (bands at 30 k-points) to 37 s (bands at 49 k-points) on 4 vCPUs (Intel Xeon), summing to 1.7 min.", "Our DFT code, HSE06 single point with band energies (9 atoms, 4×4×4 k-mesh, bands at 3 k-points): 92 s on 16 vCPUs (AMD EPYC).", "Our DFT code, r²SCAN single point with band energies (9 atoms, 98 k-points, bands at 4 k-points): 6 s on 4 vCPUs (AMD EPYC).", "Our DFT code, r²SCAN DFPT Γ-point phonons, permittivity and Born charges with their ground state (9 atoms, 81 k-points, further k-points of its own for the field's response): 22 s on 16 vCPUs (AMD EPYC).", "pydefect, finite-size charge corrections, 40 runs: 2 to 3 s each on 4 vCPUs, summing to 1.7 min.", "Its runs, timed or not, include those on the perfect crystal, and the semilocal search for the defect's structures."]}}